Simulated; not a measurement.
{"formula": "FeSn2(CN)6", "space_group": "P-3", "property": "phonon spectrum", "method": {"name": "harmonic phonons by finite displacements in r²SCAN+rVV10", "program": "The DFT code for the forces and phonopy 4.13 for the interpolation, with our own scripts for the force constants and sums", "known_error": "In our tests of r²SCAN on insulators without moments, the highest optical frequency at Γ, without any longitudinal shift, was typically 1.3% from the measured one (91 crystals) and the entropy at 298 K 1.2% (62), with nine in ten within about 6 and 4%, but one soft polar mode was 30% too low."}, "notes": ["The force constants are from frozen waves at 4 distinct wavevectors, on a superlattice that is at least 10 Å across.", "The LO–TO splitting is from Born charges and ε∞ found by perturbation theory with r²SCAN.", "The sums over the modes are given whether or not the crystal survives to each temperature, and leave out anharmonicity and thermal expansion.", "An instability between the calculated wavevectors could be missed, as could a weak one to a uniform strain.", "The Debye temperature is that of a Debye spectrum with the same mean frequency, and can lie far from the usual one, which rests on the sound waves.", "The dispersion's lines are in the reciprocal axes of the conventional cell, and run from Γ up to the wave that doubles the primitive cell. A point with * is interpolated, which is least sure for the lowest branches, and can make a real mode imaginary. At ζ = 0 the longitudinal modes have their shift for that direction.", "The values leave out spin–orbit coupling.", "The remaining notes are on the crystal's structure and ground state.", "The gap in r²SCAN+rVV10 is typically 20 to 30% too narrow, by our tests."], "caution": "Some of these results are doubtful; see the notes after them.", "values": {"has_imaginary_modes": false, "highest_frequency_cm-1": 2189, "optical_frequencies_at_gamma_cm-1": [89, 94, 94, 111, 111, 121, 123, 123, 145, 183, 183, 235, 237, 237, 242, 242, 257, 258, 361, 361, 367, 493, 493, 495, 498, 498, 506, 507, 507, 515, 535, 539, 539, 624, 634, 634, 2091, 2091, 2096, 2104, 2104, 2188], "frequencies_at_zone_boundary_cm-1": {"M": [47, 58, 66, 72, 76, 98, 100, 120, 126, 137, 154, 161, 175, 191, 199, 221, 222, 235, 248, 258, 271, 362, 370, 374, 487, 495, 497, 498, 500, 503, 511, 511, 514, 534, 536, 540, 623, 637, 643, 2088, 2090, 2106, 2120, 2126, 2188], "L": [50, 59, 63, 66, 83, 92, 98, 99, 134, 140, 143, 153, 179, 186, 201, 214, 218, 232, 246, 259, 297, 362, 372, 376, 488, 491, 493, 497, 499, 506, 508, 512, 518, 526, 539, 542, 632, 637, 637, 2089, 2093, 2101, 2107, 2128, 2186], "A": [66, 66, 69, 74, 74, 80, 120, 120, 120, 128, 128, 158, 158, 200, 206, 225, 225, 256, 256, 260, 262, 360, 360, 368, 491, 491, 495, 501, 501, 503, 503, 510, 524, 538, 539, 539, 632, 632, 641, 2087, 2087, 2109, 2109, 2130, 2187]}, "dispersion_cm-1": {"(ζ, 0, 0)": {"ζ = 0": [0, 0, 0, 89, 94, 94, 111, 121, 123, 123, 141, 145, 183, 188, 235, 237, 237, 242, 257, 258, 271, 361, 361, 367, 493, 495, 497, 498, 502, 506, 507, 507, 515, 535, 539, 539, 624, 634, 641, 2091, 2096, 2104, 2104, 2133, 2188], "ζ = 1/4*": [31, 37, 54, 82, 83, 88, 105, 117, 129, 137, 147, 153, 174, 191, 214, 224, 232, 245, 253, 255, 273, 362, 367, 369, 489, 494, 496, 497, 501, 505, 508, 510, 517, 534, 538, 539, 624, 635, 642, 2090, 2092, 2105, 2112, 2131, 2188], "ζ = 1/2": [47, 58, 66, 72, 76, 98, 100, 120, 126, 137, 154, 161, 175, 191, 199, 221, 222, 235, 248, 258, 271, 362, 370, 374, 487, 495, 497, 498, 500, 503, 511, 511, 514, 534, 536, 540, 623, 637, 643, 2088, 2090, 2106, 2120, 2126, 2188]}, "(ζ, ζ, 0)": {"ζ = 0": [0, 0, 0, 89, 94, 94, 111, 121, 123, 123, 141, 145, 183, 188, 235, 237, 237, 242, 257, 258, 271, 361, 361, 367, 493, 495, 497, 498, 502, 506, 507, 507, 515, 535, 539, 539, 624, 634, 641, 2091, 2096, 2104, 2104, 2133, 2188], "ζ = 1/3*": [43, 60, 60, 79, 79, 102, 116, 116, 121, 141, 145, 145, 180, 202, 214, 214, 226, 226, 253, 258, 258, 369, 369, 370, 487, 497, 497, 499, 499, 506, 509, 509, 513, 533, 538, 538, 623, 640, 640, 2090, 2096, 2096, 2124, 2124, 2187], "ζ = 1/2": [47, 58, 66, 72, 76, 98, 100, 120, 126, 137, 154, 161, 175, 191, 199, 221, 222, 235, 248, 258, 271, 362, 370, 374, 487, 495, 497, 498, 500, 503, 511, 511, 514, 534, 536, 540, 623, 637, 643, 2088, 2090, 2106, 2120, 2126, 2188]}, "(0, 0, ζ)": {"ζ = 0": [0, 0, 0, 89, 94, 94, 111, 111, 123, 123, 135, 145, 183, 183, 237, 237, 242, 242, 250, 257, 263, 361, 361, 367, 493, 493, 498, 498, 500, 506, 507, 507, 522, 535, 539, 539, 634, 634, 635, 2091, 2091, 2104, 2104, 2136, 2188], "ζ = 1/4*": [37, 42, 42, 86, 86, 90, 112, 112, 124, 128, 128, 168, 171, 171, 229, 229, 237, 251, 251, 256, 264, 361, 361, 367, 493, 493, 496, 498, 498, 506, 506, 508, 526, 534, 539, 539, 633, 633, 638, 2089, 2089, 2107, 2107, 2133, 2187], "ζ = 1/2": [66, 66, 69, 74, 74, 80, 120, 120, 120, 128, 128, 158, 158, 200, 206, 225, 225, 256, 256, 260, 262, 360, 360, 368, 491, 491, 495, 501, 501, 503, 503, 510, 524, 538, 539, 539, 632, 632, 641, 2087, 2087, 2109, 2109, 2130, 2187]}}, "density_of_states": {"bin_width_cm-1": 200, "percent_of_modes": [31, 22, 27, 7, 0, 0, 0, 0, 0, 0, 13]}, "mean_frequency_cm-1": 557, "mean_frequency_by_element_cm-1": {"Fe": 360, "Sn": 110, "C": 744, "N": 552}, "debye_temperature_of_the_mean_frequency_K": 1069, "widest_gap_cm-1": 1444, "branch_groups": [{"branches": 21, "range_cm-1": [0, 297], "kinetic_energy_percent": {"N": 50, "Sn": 28, "C": 14}}, {"branches": 3, "range_cm-1": [360, 376], "kinetic_energy_percent": {"C": 66, "N": 34}}, {"branches": 12, "range_cm-1": [483, 542], "kinetic_energy_percent": {"C": 68, "N": 30}}, {"branches": 3, "range_cm-1": [623, 643], "kinetic_energy_percent": {"C": 51, "Fe": 39, "N": 10}}, {"branches": 5, "range_cm-1": [2087, 2136], "kinetic_energy_percent": {"C": 55, "N": 45}}, {"branches": 1, "range_cm-1": [2184, 2189], "kinetic_energy_percent": {"C": 56, "N": 44}}], "zero_point_energy_meV_per_atom": 103.6, "vibrational_free_energy_meV_per_atom": {"50 K": 103, "100 K": 101, "200 K": 90, "298 K": 73, "600 K": -14, "1000 K": -179}, "vibrational_entropy_J_per_K_mol_atoms": {"50 K": 2.2, "100 K": 6.4, "200 K": 14.1, "298 K": 20.4, "600 K": 33.8, "1000 K": 45.0}, "isochoric_heat_capacity_J_per_K_mol_atoms": {"50 K": 4.0, "100 K": 8.3, "200 K": 14.1, "298 K": 17.2, "600 K": 20.8, "1000 K": 22.7}, "isochoric_specific_heat_at_298_K_J_per_g_K": 0.575, "mean_on_site_force_constant_N_per_m": {"Fe": 614, "Sn": 134, "C": 707, "N": 624}, "rms_displacement_along_one_axis_at_298_K_Å": {"Fe": 0.097, "Sn": 0.114, "C": 0.113, "N": 0.144}, "rms_displacement_along_one_axis_at_0_K_Å": {"Fe": 0.041, "Sn": 0.042, "C": 0.062, "N": 0.074}, "rms_displacement_by_axis_at_298_K_Å": {"Fe": {"c": 0.105, "perpendicular to c": 0.094}, "Sn": {"c": 0.117, "perpendicular to c": 0.112}, "C": {"c": 0.12, "perpendicular to c": 0.109}, "N": {"c": 0.152, "perpendicular to c": 0.141}}}, "structure": {"cell": {"a": 7.132, "c": 5.217}, "sites": [["Fe", "1a", 0, 0, 0], ["Sn", "2d", "1/3", "2/3", 0.4143], ["C", "6g", 0.0775, 0.2459, 0.8002], ["N", "6g", 0.1217, 0.4038, 0.6859]], "relaxed_in": "r²SCAN+rVV10", "starting_structure": "a calculated one from the Materials Project"}, "ground_state": {"method": "r²SCAN+rVV10", "program": "dft", "energy_above_hull_meV_per_atom": 249, "magnetic_order": "none"}, "notes_on_the_results": {"notes": ["The optical frequencies at Γ are without the shift of the longitudinal modes, which takes none above the highest.", "The zone's boundary is listed only where a wave doubles the cell. The softest mode there has 65% of its kinetic energy on Sn, 14% on N and 11% on C.", "The displacements are rough, since they rest on long waves that slide layers, chains or molecules past one another."]}, "run_times": {"this_property": ["r²SCAN+rVV10 single point, 17 runs (15 atoms, 48 k-points): 8 to 17 s each on 4 vCPUs (AMD EPYC), summing to 4.0 min.", "r²SCAN+rVV10 single point, 56 runs (30 atoms, 24 k-points): 10 to 19 s each on 16 vCPUs (AMD EPYC), summing to 13 min.", "r²SCAN DFPT permittivity and Born charges with their ground state (15 atoms, 48 k-points, further k-points of its own for the field's response): 25 s on 4 vCPUs (Intel Xeon 6975P-C).", "phonopy, phonon spectrum and thermal properties from given force constants (15 atoms): 18 s on 4 vCPUs (Intel Xeon).", "phonopy, phonon density of states from given force constants (15 atoms): 8 s on 4 vCPUs (Intel Xeon).", "phonopy, phonon dispersion from given force constants (15 atoms): 1 s on 4 vCPUs (Intel Xeon).", "Together these used 3.8 vCPU-hours."]}}